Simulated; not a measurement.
{"property": "capture of carriers at a defect's level", "host": "β-Si₃N₄", "formula": "Si3N4", "space_group": "P6_3/m", "defect": "Bi on a site of Si", "symbol": "Bi_Si", "level": "(-2/-3)", "series": ["Capture at the levels of Bi_Si in β-Si₃N₄", "Capture at the (-2/-3) level of Bi_Si in β-Si₃N₄, alone and with a neighbouring defect", "Capture at the (-2/-3) level of defects on a site of Si in β-Si₃N₄", "Capture at the (-2/-3) level of Bi on a cation's site, in several hosts"], "method": "Every value is calculated by DFT, and not measured, in our plane-wave PAW DFT code. Each is under its method's name: the screened hybrid HSE06; DD-r²SCAN, which is r²SCAN with a share of 1/ε∞ = 0.248 of unscreened exact exchange; the middle-range hybrid HISS; or plain r²SCAN, whose gap is too narrow. The cell has 168 sites, on r²SCAN's lattice, with one mean-value k-point and smooth cutoffs centred on 480 eV (HSE06 and HISS) and 510 eV (DD-r²SCAN and r²SCAN). Each charge's start came from a search of many sites, shapes and spins in r²SCAN and HSE06. HSE06 relaxed those starts. To find two states that a downhill path joins, one charge's structure is then given the other charge and relaxed. Each method relaxed both states at those spins, and followed each along the line through the minima, with closed shells kept unpolarised. Lower electronic states were searched for at both minima's structures, and not at the other points. The points take a looser SCF tolerance than the default, which moved a test's energy by under 0.2 meV. Where the carrier leaves its orbital on the defect, the difference of the two curves is extended as a straight line. Levels have Kumagai and Oba's correction (Phys. Rev. B 89, 195205), and count from that method's own band edges. The ions beyond the cell are added, as a second vibration that a point charge displaces, to the relaxation energies, Huang–Rhys factors, light, barriers and cross-sections. Cross-sections follow Alkauskas, Yan and Van de Walle (Phys. Rev. B 90, 075202), on each method's anharmonic curves. All take HSE06's electron–phonon coupling with the bands within 26 meV of the edge, uncorrected for the cell's charge, and a point charge's Sommerfeld factor at HSE06's harmonic mean mass. That analysis is by our own code. There is no spin–orbit coupling, dispersion term, vibrational entropy or narrowing of the gap by vibrations.", "lab_check": {"result": "This kind missed most of the marks that were set before it was compared with measurements. Only its levels passed. The figures are HSE06's, mostly for Si, Ge and GaN, and no gate oxide or silicon nitride was checked.", "levels": "Passed in HSE06 and DD-r²SCAN, and missed in the other two. 55 of 57 were found, and missed by 0.13 eV on average (10% of the gap), and by up to 0.67. DD-r²SCAN's missed by 0.13, HISS's by 0.18 and r²SCAN's by 0.28. Differences within a host missed by 0.14 eV, which is 90% of their mean size, though those over 0.2 eV had the right sign in 93% of pairs. The only three in oxides (Ga₂O₃ and ZnO) were all about 0.4 eV too shallow (34 to 71% of their depth). HSE06's gaps of GaN and AlN are 8% too narrow, and the other hybrids' 5 to 16% too wide. Oxides' gaps may be further off.", "relaxation_energies": "Missed. 20 were too large by 0.17 eV on average (53% of the measured mean), as an offset and not a factor, and the other hybrids' were larger still. In GaN about 0.07 eV of that comes from how the measured ones are defined. Changes within a host were good to 28%, and those over 0.1 eV had the right sign in 96% of pairs. Ten phonon energies were 37% too low, largely as they leave out the ions beyond the cell.", "light": "Missed. All 16 energies were too low, by 0.45 eV on average (17%; DD-r²SCAN's missed by 12% and HISS's by 11%) and by up to 1.3 in ZnO, though changes over 0.2 eV within a host all had the right sign. Ten widths in GaN were within 11% on average, but their order was unreliable.", "cross_sections": "Missed badly. 30 of 44 got a value. The 16 that release under three times their relaxation energy were off by a median factor of 10, and by up to 10⁵. The other 14 were off by a median factor of about 6,000, and by up to 10¹⁰ or more, nearly all too low, as were all 7 at attractive centres.", "barriers": "Missed. The cross-sections' own had a value for only 11, which missed by 0.02 eV on average, or as much as their size. Of the 16 classical barriers on the curves, 8 were under 0.1 eV, and the rest were 0.12 to 2.3 eV. So a high barrier or a small cross-section here doesn't show that the real capture is slow."}, "known_error": "A random sample, of 69 levels of 25 defects, was repeated in HSE06 in a cell about twice as large, at one k-point. In gaps over 2 eV the levels moved by 0.3% of the gap on average, the relaxation energies by 1.5% of their mean and the barriers by 5% of theirs. In narrower gaps those were 1.3%, 7% and 27%, the last mostly in a few cases. Cross-sections typically moved under twofold, but at worst by over 10⁵ (in Ge). By the later, fuller set of those repeats, about one in nine distances between the minima, and one in seven Huang–Rhys factors, moved by 10% or more. Searching 26 crossings in all coordinates changed their barriers by about 20% of their mean, and lowered 5 by over 0.1 eV. In a small cell, VASP's HSE06 repeated 172 sums of the two relaxation energies to 0.3% of their mean in the wider gaps, and to 0.5% in the narrower. In one more it ended in another electronic state, and was 55% higher. A barrier that rests on an extended curve is rough. Searching 47 defects again, with three times the random moves, found a state that was over 0.1 eV lower at 5 of their 154 stable charges (3%), all in oxides.", "definitions": "Q is the mass-weighted distance along the straight line from the higher charge's minimum (x = 0) to the lower's (x = 1). A charge's relaxation energy is its energy at the other's structure above its own minimum. Its phonon energy is from the cell's curvature along Q about that minimum, and its Huang–Rhys factor counts the phonons in its relaxation. A barrier on the curves is the least classical energy at which the two states meet, with the carrier at its band's edge. Tunnelling or a crossing off the line can make a real activation energy far lower, and a repulsive centre's field adds to it. Marcus's is (released − λ)²/4λ, for the mean relaxation energy λ, where the two are within twofold. A capture is inverted if it releases more than the final charge's relaxation energy. Light's energies are vertical ones, between the level and that band's edge. They're given where they lie in the gap and both charges keep the carrier on the defect, and don't show that it glows. A width is at half height, for a Gaussian. It takes one vibration along the line for all those in the cell, and so is narrower than they would give wherever soft and stiff ones both take part. A cross-section is for direct capture by many phonons alone, into one final structure, and is the coefficient over √(3kT/m), with the density-of-states mass. It leaves out capture through excited or hydrogen-like states, other vibrations, Auger capture and light, so a real one can be far larger. The carrier is taken to be in its band, though many oxides trap holes by themselves. A host's atom between the sites, with an empty site beside it, has sometimes just swung aside by about 1 Å, with its bonds whole. A small v is a vacancy.", "notes_with_values_in_HSE06_unless_they_name_another_method": ["Some of these results are doubtful; see the notes after them."], "band_gap_eV": {"HSE06": 5.77, "DD-r²SCAN": 6.95, "HISS": 6.62, "r²SCAN": 4.99}, "level_above_valence_band_eV": {"HSE06": 5.1, "DD-r²SCAN": 5.82, "HISS": 5.76, "r²SCAN": 4.56}, "distance_between_the_minima_u½Å": {"HSE06": 3.98, "DD-r²SCAN": 4.05, "HISS": 4.05, "r²SCAN": 3.93}, "longest_move_of_an_atom_Å": {"HSE06": 0.69, "DD-r²SCAN": 0.69, "HISS": 0.69, "r²SCAN": 0.68}, "part_of_each_relaxation_energy_from_ions_beyond_the_cell_eV": 0.21, "states": [{"charge": -2, "net_spin_μB": 1, "structure_in_HSE06": "One Bi lies between the sites, with 4 N at 2.17 to 2.54 Å. A 4-fold site of Si is empty, 2.00 Å from the Bi.", "relaxation_energy_eV": {"HSE06": 1.39, "DD-r²SCAN": 1.5, "HISS": 1.5, "r²SCAN": 1.41}, "phonon_energy_meV": {"HSE06": 39, "DD-r²SCAN": 40, "HISS": 40, "r²SCAN": 39}, "Huang_Rhys_factor": {"HSE06": 32.0, "DD-r²SCAN": 34.0, "HISS": 34.0, "r²SCAN": 32.0}}, {"charge": -3, "net_spin_μB": 0, "structure_in_HSE06": "One Bi lies between the sites, with 3 N at 2.21 to 2.56 Å. A 4-fold site of Si is empty, 2.07 Å from the Bi. Of the host's other atoms, these have drawn together: N–Si from 3.11 to 2.00 Å.", "relaxation_energy_eV": {"HSE06": 0.97, "DD-r²SCAN": 0.95, "HISS": 0.99, "r²SCAN": 0.87}, "phonon_energy_meV": {"HSE06": 42, "DD-r²SCAN": 42, "HISS": 42, "r²SCAN": 39}, "Huang_Rhys_factor": {"HSE06": 20.0, "DD-r²SCAN": 20.0, "HISS": 20.0, "r²SCAN": 19.0}}], "electron_capture": {"reaction": "Bi_Si(-2) + e⁻ → Bi_Si(-3)", "centre": "repulsive", "energy_released_eV": {"HSE06": 0.67, "DD-r²SCAN": 1.13, "HISS": 0.86, "r²SCAN": 0.43}, "barrier_on_the_curves_eV": {"HSE06": 0.05, "DD-r²SCAN": 0.02, "HISS": 0.01}, "Marcus's_barrier_eV": {"HSE06": 0.06, "DD-r²SCAN": 0.0, "HISS": 0.03, "r²SCAN": 0.11}, "emitted_light_eV": {"DD-r²SCAN": 0.18}, "absorbed_light_that_frees_the_carrier_eV": {"HSE06": 2.06, "DD-r²SCAN": 2.63, "HISS": 2.36, "r²SCAN": 1.83}, "doubts_on_the_cross_section": "With the coupling at Bi_Si(-2) instead, HSE06 gives 1.8e-24 cm². A point charge overstates the repulsion of so heavy or weakly screened a carrier.", "direct_multiphonon_cross_section_at_300_K_cm²": {"HSE06": 4.2e-20, "DD-r²SCAN": 7.7e-20, "HISS": 1.2e-19, "r²SCAN": 4.5e-21}, "its_range_among_the_hybrids_in_decades": 0.5, "in_HSE06": {"coupling_eV_per_u½Å": 0.018, "coupling_taken_at": "Bi_Si(-3)", "Sommerfeld_factor_at_300_K": 1.1e-05, "coefficient_at_300_K_cm³_per_s": 5.8e-13, "cross_section_cm²": {"150 K": 1.2e-21, "450 K": 2.2e-19}, "its_activation_energy_near_300_K_eV": 0.11}}, "hole_capture": {"reaction": "Bi_Si(-3) + h⁺ → Bi_Si(-2)", "centre": "attractive", "energy_released_eV": {"HSE06": 5.1, "DD-r²SCAN": 5.82, "HISS": 5.76, "r²SCAN": 4.56}, "barrier_on_the_curves_eV": {"HSE06": "over 2.5", "DD-r²SCAN": "over 2.5", "HISS": "over 2.5", "r²SCAN": "over 2.5"}, "Marcus's_barrier_eV": {"HSE06": "over 2.5", "DD-r²SCAN": "over 2.5", "HISS": "over 2.5", "r²SCAN": "over 2.5"}, "emitted_light_eV": {"HSE06": 3.71, "DD-r²SCAN": 4.32, "HISS": 4.26, "r²SCAN": 3.16}, "its_width_at_0_K_eV": {"HSE06": 0.47, "DD-r²SCAN": 0.47, "HISS": 0.47, "r²SCAN": 0.47}, "absorbed_light_that_frees_the_carrier_eV": {"DD-r²SCAN": 6.77}, "doubts_on_the_cross_section": "In HSE06 the capture releases over three times its relaxation energy, where one vibration gives far too little, and other routes usually take over. An attractive centre often captures much faster through its hydrogen-like states.", "direct_multiphonon_cross_section_at_300_K_cm²": {"HSE06": "under 1e-24", "DD-r²SCAN": "under 1e-24", "HISS": "under 1e-24", "r²SCAN": "under 1e-24"}, "in_HSE06": {"coupling_eV_per_u½Å": 0.032, "coupling_taken_at": "Bi_Si(-2)", "Sommerfeld_factor_at_300_K": 62.0}}, "agreement_between_methods": {"the_level_lies": {"in the gap's upper half": "HSE06, DD-r²SCAN, HISS and r²SCAN"}, "the_lower_barrier_on_the_curves_is": {"the electron's": "HSE06, DD-r²SCAN, HISS and r²SCAN"}, "the_electron's_capture_is": {"not inverted": "HSE06, HISS and r²SCAN", "inverted": "DD-r²SCAN"}, "the_hole's_capture_is": {"inverted": "HSE06, DD-r²SCAN, HISS and r²SCAN"}, "range_of_λ_among_the_hybrids_as_percent_of_its_mean": 5}, "atoms_in_HSE06": {"orbital_that_takes_the_carrier": "By Löwdin's projections at x = 0.5 and one k-point, which can make like atoms differ, it has 64% on Bi1 (mostly p) and 10% on N2 (mostly p), and 2% on the half of the atoms that is furthest from the defect.", "bonds_and_near_distances_that_change_most_Å_from_-2_to_-3": ["N2–Si2 3.017 → 2.002", "N2–Bi1 2.387 → 3.076", "Si2–N7 1.747 → 2.032", "N3–Bi1 2.387 → 2.324", "N4–Bi1 2.170 → 2.208", "Si1–N5 1.771 → 1.808"], "columns": "atom | place at x = 0, in Å from the defect's middle | move to x = 1, in Å | moments at x = 0 and 1, in μB | Bader charges likewise", "nearest_atoms": ["Bi1 | -0.91 0.43 0.00 | -0.04 0.05 -0.03 | 0.48 0.00 | 1.14 0.63", "N1 | 2.37 -1.54 0.00 | 0.00 -0.02 0.02 | 0.00 0.00 | -2.30 -2.30", "N2 | 0.90 0.67 1.54 | 0.65 0.14 0.20 | 0.08 0.00 | -2.21 -2.34", "N3 | 0.90 0.67 -1.55 | -0.07 0.01 0.04 | 0.08 0.00 | -2.21 -2.19", "N4 | -0.59 -1.72 0.00 | 0.01 0.02 -0.02 | 0.01 0.00 | -2.18 -2.19", "Si1 | 0.90 -0.39 2.83 | 0.14 0.01 0.01 | 0.02 0.00 | 3.18 3.17", "N5 | -0.50 -1.47 2.88 | 0.07 0.05 -0.02 | 0.01 0.00 | -2.39 -2.39", "Si2 | 3.67 1.87 1.45 | -0.34 -0.17 0.06 | 0.00 0.00 | 3.19 3.16", "N6 | 3.71 0.94 2.91 | 0.14 -0.04 0.08 | 0.00 0.00 | -2.40 -2.40", "N7 | 5.08 2.90 1.46 | -0.10 -0.03 0.01 | 0.00 0.00 | -2.40 -2.34"]}, "curves_in_HSE06": {"columns": "x | Q in u½Å | the cell's energy in eV above its own minimum, of Bi_Si(-2) | of Bi_Si(-3). Brackets mark a point that the curve leaves out, as one charge's electrons are changing their state there or before it, and a dash one that wasn't obtained.", "points": ["-0.71 | -2.83 | 2.649 | 4.130", "-0.56 | -2.23 | 1.445 | 2.821", "-0.40 | -1.59 | 0.642 | 1.883", "-0.25 | -1.00 | 0.222 | 1.312", "0.00 | 0.00 | 0.000 | 0.766", "0.17 | 0.66 | 0.066 | 0.560", "0.33 | 1.33 | 0.227 | 0.413", "0.50 | 1.99 | 0.437 | 0.288", "0.67 | 2.65 | 0.664 | 0.168", "0.83 | 3.32 | 0.902 | 0.057", "1.00 | 3.98 | 1.185 | 0.000", "1.28 | 5.11 | 2.150 | 0.418", "1.33 | 5.29 | 2.426 | 0.613", "1.45 | 5.76 | 3.487 | 1.462", "1.54 | 6.14 | 4.882 | 2.689"]}, "host_crystal": {"primitive_cell_Å": ["0.0000 0.0000 -2.9061", "3.8027 -6.5865 0.0000", "-7.6055 0.0000 0.0000"], "supercell_matrix": [[0, 2, 1], [0, 1, -1], [-4, -1, 0]], "nearest_image_Å": 13.2, "means_over_directions_in_r²SCAN": {"optical_permittivity": 4.02, "static_permittivity": 7.75, "mean_longitudinal_optical_phonon_meV": 130}, "masses_of_one_band_and_valley_in_HSE06": {"electron": {"density_of_states": 0.71, "harmonic_mean": 0.47}, "hole": {"density_of_states": 1.0, "harmonic_mean": 0.96}}}, "notes_on_the_results": {"notes_with_values_in_HSE06_unless_they_name_another_method": ["In Bi_Si(-2), Bi has left its site.", "In Bi_Si(-3), Bi has left its site.", "In HSE06, DD-r²SCAN, HISS and r²SCAN an atom moves by over 0.6 Å, so one straight vibration describes the change only roughly."]}, "run_times": ["HSE06 relaxation and search for lower electronic states in our DFT code, 3 runs (168 atoms): 19 to 25 s each on one H200.", "HSE06 in our DFT code: both charges' relaxations, the points of both curves, and the searches for lower electronic states (168 atoms): 128 s on one H200.", "HSE06 relaxation of the perfect supercell, and band edges in the primitive cell, in our DFT code (168 atoms): 27 s on one H200.", "HSE06 electron–phonon couplings with the band edges in our DFT code (168 atoms): 81 s on one H200.", "DD-r²SCAN in our DFT code: both charges' relaxations, the points of both curves, and the searches for lower electronic states (168 atoms): 200 s on one H100.", "DD-r²SCAN relaxation of the perfect supercell, and band edges in the primitive cell, in our DFT code (168 atoms): 17 s on one H200.", "HISS in our DFT code: both charges' relaxations, the points of both curves, and the searches for lower electronic states (168 atoms): 165 s on one H200.", "HISS relaxation of the perfect supercell, and band edges in the primitive cell, in our DFT code (168 atoms): 37 s on one H200.", "r²SCAN in our DFT code: both charges' relaxations, the points of both curves, and the searches for lower electronic states (168 atoms): 570 s on 32 vCPUs (AMD EPYC).", "r²SCAN relaxation of the perfect supercell, and band edges in the primitive cell, in our DFT code (168 atoms): 12 s on 32 vCPUs (AMD EPYC)."]}